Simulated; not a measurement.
{"formula": "Ca3Pd2Zn2As4", "space_group": "P-3m1", "property": "optical response and colour of a metal", "method": {"name": "r²SCAN", "program": "dft", "known_error": "In our tests on 21 metals, its reflectance near 633 nm missed the measured one by 4 percentage points in the median, but by 19 to 28 in copper, TiN and AuAl₂, and in an earlier test by 38 in VN."}, "notes": ["The spectrum is that of independent particles, without local fields or spin–orbit coupling. The free electrons' damping isn't calculated, but taken as 0.1 eV. The transitions between bands are smeared by 0.1 eV, and their lifetimes, which would smooth peaks and dips, are left out.", "A reflectance is a flat surface's at normal incidence, and the colour is that of its mirror reflection in daylight. They and ε are means over polarisations. The film is free-standing and has that mean ε, and the sunlight is AM1.5G. The sphere is far smaller than the wavelength, and a value for a range is a mean over photon energy. The dip is the lowest clear local minimum from 390 to 750 nm, and its place is only rough.", "The lowest plasmon is taken as the first energy at which ε₁ rises through zero with an ε₂ under 2, or under 5 if that zero is sharp. The strongest peak of energy loss can lie far higher."], "values": {"unscreened_plasma_energy_of_free_electrons_eV": 3.57, "least_unscreened_plasma_energy_over_polarisations_eV": 0.63, "polarisation_of_plasmon_and_onset": "across c", "lowest_plasmon_eV": 1.52, "interband_onset_eV": null, "width_of_clear_window_above_plasmon_eV": 0.0, "reflectance_percent": {"450 nm": 35, "550 nm": 35, "633 nm": 34, "650 nm": 32}, "permittivity_at_633_nm": {"ε1": 12, "ε2": 5.8}, "dip_in_reflectance": {"wavelength_nm": 520, "reflectance_percent": 33}, "interband_ε2": {"0.5 eV": 4.5, "0.75 eV": 6.7, "1 eV": 10, "1.25 eV": 3.8, "1.5 eV": 2.2, "2 eV": 7.1, "3 eV": 11, "5 eV": 7.5}, "colour_CIELAB": {"L*": 66, "a*": 2, "b*": 0, "C*": 2}, "sunlight_absorbed_by_an_opaque_piece_percent": 60, "daylight_through_a_10_nm_film_percent": 43, "width_of_hyperbolic_range_eV": 0.41, "absorption_of_a_small_sphere_in_water_um2_per_um3": {"400 to 700 nm": 11, "700 to 1350 nm": 10}, "mean_interband_ε2_from_800_to_2500_nm": 5.9}, "structure": {"cell": {"a": 4.199, "c": 15.296}, "sites": [["Ca", "1a", 0, 0, 0], ["Ca", "2c", 0, 0, 0.2725], ["Pd", "2d", "1/3", "2/3", 0.1359], ["Zn", "2d", "1/3", "2/3", 0.56], ["As", "2d", "1/3", "2/3", 0.3912], ["As", "2d", "1/3", "2/3", 0.8619]], "relaxed_in": "r²SCAN", "starting_structure": "a calculated one, made by putting other elements into a structure from the Materials Project or the Crystallography Open Database and relaxing it with the learned potential PET-OMat"}, "ground_state": {"method": "r²SCAN", "program": "dft", "energy_above_hull_meV_per_atom": 22, "magnetic_order": "none"}, "notes_on_the_results": {"notes": ["The free electrons' plasma energy is 3.57 eV (4.4 across c and 0.6 along c). The plasmon is given for light polarised across c, where the crystal conducts best. With the transitions between bands, the lowest plasmon lies at 1.52 eV, where that polarisation's ε₁ rises through zero and ε₂, with the free electrons' part, is 2.9. With such a loss a zero counts only if its width is under a fifth of its energy, and this one's is 0.26 eV, which depends on the assumed damping. By axis, the lowest plasmons are: 1.52 eV across c and none under 8 eV (a zero at 3.70 eV is too damped) along c.", "Up to 8 eV, the mean ε₂ of the transitions between bands has local peaks of 11 at 0.9 eV, 9.9 at 2.2 eV, 11 at 3.2 eV and 14 at 3.8 eV. For light polarised across c, the ε₂ of the transitions between bands is already over 1 at 0.3 eV, the lowest energy that is looked at, so no onset is given. It is over 1 at the plasmon, so no clear window, in which it would stay under 1, opens there.", "At 633 nm, depending on the polarisation, it reflects 33% across c and 37% along c, a contrast of 4 points.", "Between 0.5 and 5 eV, a small sphere of it in water absorbs with its most prominent peak at 1.41 eV, where its cross-section for each volume is 24 μm² per μm³ and ε is −2.5 + 4.0i for the polarisation that absorbs most. By 5 eV that cross-section has risen further, to 53. The sphere's plasmon needs ε₁ near −3.5 and a small ε₂.", "From 0.37 eV to 0.78 eV the crystal is hyperbolic: ε₁ is negative for one polarisation and positive for another, and in both larger in size than ε₂. The loss matters least at 0.44 eV, where ε is −77 + 26i across c and 6.9 + 2.3i along c. Its lower end is set by the positive ε₁, where ε is 3.7 + 4.4i along c. Its upper end is set by the negative ε₁, where ε is −13 + 14i across c."]}, "run_times": {"this_property": ["r²SCAN single point with independent-particle optics (11 atoms, 324 k-points, 92 empty bands): 25 min on 4 vCPUs (AMD EPYC)."]}}